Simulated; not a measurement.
{"formula": "Ba4Ce3O10", "space_group": "I4/mmm", "property": "effective masses", "method": {"name": "r²SCAN without spin–orbit coupling or phonons, as the bare bands' conductivity masses, averaged over each edge's carriers at 300 K", "program": "The DFT code and BoltzTraP2 26.3.1"}, "notes": ["A carrier's mass is the harmonic mean over directions.", "The distance to the next band is the least at one k-point, among the states within 0.1 eV of the edge.", "A density-of-states mass gives the effective density of states at 300 K, and can lie under the conductivity mass where a band isn't parabolic.", "Values are capped at 50 mₑ. A heavier mass is only rough, and the interpolation's noise can make it far too light.", "Coordinates of k are in the reciprocal axes of the conventional cell.", "The remaining notes are on the crystal's structure and ground state.", "The gap in r²SCAN is typically 20 to 30% too narrow, by our tests."], "caution": "Some of these results are doubtful; see the notes after them.", "structure": {"cell": {"a": 4.45, "c": 31.136}, "sites": [["Ba", "4e", 0, 0, 0.2954], ["Ba", "4e", 0, 0, 0.4297], ["Ce", "2a", 0, 0, 0], ["Ce", "4e", 0, 0, 0.143], ["O", "4c", 0, 0.5, 0], ["O", "4e", 0, 0, 0.0713], ["O", "4e", 0, 0, 0.2145], ["O", "8g", 0, 0.5, 0.1413]], "relaxed_in": "r²SCAN", "starting_structure": "a calculated one from the Alexandria database"}, "values": {"electron_mass_mₑ": "over 50", "electron_masses_by_direction_mₑ": {"in the ab plane": "over 50", "along c": "over 50"}, "electron_density_of_states_mass_mₑ": 43, "effective_density_of_conduction_states_at_300_K_per_cm3": 7.1e+21, "conduction_bottom_at": "zone-boundary point k = (0, 0, 1)", "distance_to_the_next_conduction_band_eV": 0.0, "hole_mass_mₑ": 4.7, "hole_masses_by_direction_mₑ": {"in the ab plane": 3.2, "along c": "over 50"}, "hole_density_of_states_mass_mₑ": 11, "effective_density_of_valence_states_at_300_K_per_cm3": 8.6e+20, "valence_top_at": "zone-boundary point k = (0, 0, 1)", "distance_to_the_next_valence_band_eV": 0.0}, "ground_state": {"method": "r²SCAN", "program": "dft", "energy_above_hull_meV_per_atom": 36, "magnetic_order": "none"}, "notes_on_the_results": {"notes": ["Electrons, whose edge lies at the zone-boundary point k = (0, 0, 1): 190 mₑ in the ab plane and 3800 along c, with a harmonic mean of 280. Their density-of-states mass, with all bands and valleys, is 43.3 mₑ. At the edge's own wavevector, the next band lies 0.02 eV higher. Among the states within 0.1 eV of the edge, that vertical distance falls to zero.", "Holes, whose edge lies at the zone-boundary point k = (0, 0, 1): 3.17 mₑ in the ab plane and 130 along c, with a harmonic mean of 4.70. Their density-of-states mass, with all bands and valleys, is 10.6 mₑ. Two bands meet at the edge, to within 5 meV.", "HSE06 puts the conduction bottom at zone-boundary point k = (0.5, 0.5, 0), so the electrons' masses may differ from these.", "The conduction band may be cerium's 4f, which r²SCAN misplaces."], "on_the_method": {"known_error": "We have no test on bands as narrow as its electrons' and holes', whose masses depend strongly on the functional, and whose real carriers often hop as small polarons."}}, "run_times": {"this_property": ["r²SCAN single point with band energies (17 atoms, 25 k-points, bands at 30 k-points): 10 s on 4 vCPUs (AMD EPYC).", "r²SCAN single point with band energies, 4 runs (17 atoms, 25 k-points): from 9 s (bands at 251 k-points) to 41 s (bands at 320 k-points) on 16 vCPUs, summing to 88 s.", "BoltzTraP2, band interpolation and Boltzmann transport (17 atoms, 25 bands, 356 irreducible k-points): 9 s on 4 vCPUs (Intel Xeon).", "Together these used 25 vCPU-minutes."]}}